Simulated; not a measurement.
{"formula": "Ca2As3", "space_group": "P2/c", "property": "relaxed structure and formation energy", "method": {"name": "r²SCAN", "program": "dft", "known_error": "On compounds other than oxides and halides in our tests, it missed measured formation enthalpies by 0.06 eV per atom and volumes by 1.6% on average. Its competing phases and elements may have used any of our builds. Put on one zero, their energies agreed within 0.13 meV per atom in nine of ten, but about one magnetic run in fifty ended in another state."}, "notes": ["A learned potential took the relaxation's first steps, and DFT finished it. No distortion of lower symmetry was looked for, except any that an order of spins or orbitals brings, so the crystal may be unstable against one.", "The hull is built from a list of measured and predicted phases of these elements, in the same method. Most of those were relaxed by a learned potential and then loosely by DFT, which in a few left the potential's cell as it was.", "A label such as Ca1 counts that element's sites, in the structure's order.", "The formation energy is relative to fcc Ca and black As (not its usual form).", "Our list of phases has no other structure of this formula, so none was compared."], "caution": "Some of these results are doubtful; see the notes after them.", "values": {"formation_energy_eV_per_atom": -1.036, "energy_above_hull_meV_per_atom": 7, "cohesive_energy_eV_per_atom": 3.59, "band_gap_eV": 0.42, "gap_is_direct": false, "least_direct_gap_eV": 0.66, "density_g_per_cm3": 4.21, "volume_Å3_per_atom": 24.05, "magnetic_order": "none", "dimensions_of_bonding": 3, "is_polar": false, "nearest_neighbours_Å": {"As–As": 2.47, "Ca–As": 2.92}, "neighbours": {"Ca1 and Ca3": "8 As at 2.98 to 3.41 Å", "Ca2": "10 As at 2.92 to 3.44 Å", "Ca4": "9 As at 3.01 to 3.56 Å [1 more As at 3.83 Å]", "Ca5": "8 As at 3.03 to 3.36 Å", "As1 and As2": "2 As at 2.48 to 2.53 Å (111 to 112° apart) and 6 Ca at 3.03 to 3.44 Å", "As3 and As4": "1 As at 2.48 to 2.49 Å and 6 Ca at 2.98 to 3.36 Å", "As5": "2 As at 2.50 and 2.59 Å (105° apart) and 5 Ca (4 at 2.92 to 3.11 and 1 at 3.56 Å)", "As6": "2 As at 2.47 and 2.59 Å (108° apart) and 5 Ca at 3.03 to 3.25 Å"}, "shortest_distances_of_other_pairs_Å": {"Ca–Ca": 3.75}, "lowest_mixture_of_other_formulas": [{"formula": "CaAs", "space_group": "P-62m", "share_of_atoms": 0.6, "formation_energy_eV_per_atom": -1.288, "structure_is_from": "the Materials Project"}, {"formula": "CaAs3", "space_group": "P-1", "share_of_atoms": 0.4, "formation_energy_eV_per_atom": -0.675, "structure_is_from": "the Materials Project"}], "energy_above_that_mixture_meV_per_atom": 7}, "structure": {"cell": {"a": 11.997, "b": 5.825, "c": 18.099, "beta": 130.49}, "sites": [["Ca", "2e", 0, 0.0362, 0.25], ["Ca", "2f", 0.5, 0.0951, 0.25], ["Ca", "4g", 0.1349, 0.2615, 0.5105], ["Ca", "4g", 0.2393, 0.4536, 0.2488], ["Ca", "4g", 0.3748, 0.2448, 0.0005], ["As", "4g", 0.0755, 0.4566, 0.8412], ["As", "4g", 0.1614, 0.0484, 0.6738], ["As", "4g", 0.188, 0.2226, 0.0796], ["As", "4g", 0.2834, 0.27, 0.4213], ["As", "4g", 0.3961, 0.0991, 0.8447], ["As", "4g", 0.4543, 0.3951, 0.6661]], "relaxed_in": "r²SCAN", "before_relaxation": {"source": "a calculated one from the Materials Project", "space_group": "P2/c", "cell": {"a": 12.014, "b": 5.836, "c": 18.128, "beta": 130.53}, "sites": [["Ca", "2e", 0, 0.0353, 0.25], ["Ca", "2f", 0.5, 0.0957, 0.25], ["Ca", "4g", 0.1352, 0.2616, 0.5105], ["Ca", "4g", 0.239, 0.4528, 0.2484], ["Ca", "4g", 0.3753, 0.2446, 0.0004], ["As", "4g", 0.0755, 0.4569, 0.8412], ["As", "4g", 0.1611, 0.049, 0.6734], ["As", "4g", 0.1878, 0.2223, 0.0792], ["As", "4g", 0.2839, 0.2699, 0.4215], ["As", "4g", 0.3961, 0.0997, 0.8444], ["As", "4g", 0.4543, 0.3954, 0.6661]]}}, "notes_on_the_results": {"notes": ["With a gap as narrow as this crystal's, r²SCAN can put the wrong valley lowest, as it does in Ge.", "Its formula gives only the ratio of its atoms. Judged by their distances, some form As4 and As8 groups.", "Through its 8 to 10 As, each Ca shares faces with 5 to 8 Ca, edges with 5 to 7 Ca, and corners with 5 to 10 Ca.", "The relaxed crystal is itself among the listed phases, one from the Materials Project, and the Materials Project or the COD lists a sample in its space group.", "No moments survive from a start with parallel spins.", "The band gap is indirect, from a point near k = (0, 0.25, 0) to the zone-boundary point k = (0.5, 0.5, 0). The least direct gap lies at the zone-boundary point k = (0.5, 0.5, 0). Here k is in the reciprocal axes of the conventional cell.", "In r²SCAN, a gap as narrow as this crystal's is often half the real one, or less."]}, "run_times": {"relaxation_and_ground_state": ["The learned potential PET-MAD, first guess at the structure, which DFT may not use (40 atoms): 23 s on 4 vCPUs (AMD EPYC).", "r²SCAN single point, 2 runs (40 atoms): 23 s (12 k-points, spin-polarised) and 35 s (40 k-points) on 16 vCPUs (AMD EPYC).", "r²SCAN relaxation (40 atoms, 24 k-points, 6 steps): 39 s on 16 vCPUs (AMD EPYC).", "r²SCAN single point with band energies, 3 runs (40 atoms, 30 k-points): from 28 s (bands at 22 k-points) to 99 s (bands at 72 k-points) on 16 vCPUs (AMD EPYC), summing to 2.7 min.", "Together these used 70 vCPU-minutes."]}}